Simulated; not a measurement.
{"formula": "RhF3", "space_group": "Fd-3m", "property": "infrared spectrum", "method": {"name": "r²SCAN, from the harmonic vibrations at Γ and the Born charges", "program": "dft", "known_error": "In our tests of r²SCAN on 200 measured infrared and Raman lines of 41 crystals, half of the frequencies were within 1.6% and nine in ten within 7%, soft ones worst, but no intensity was compared with a measurement."}, "notes": ["By symmetry, the optical modes are A1g + Eg + 3T2g, seen in Raman spectra alone; 4T1u, seen in infrared spectra alone; and 2A2u + 2Eu + 2T1g + 3T2u, seen in neither.", "Only a few kinds of bond are examined in naming a mode's motion, so it may also stretch others.", "The lines are at their harmonic, transverse frequencies. Stability away from Γ wasn't calculated. Intensities are areas, averaged over directions and for a mole of the formula as it's written. A relative one has the largest as 100, and is null where symmetry forbids the line. Only the main shares of the kinetic energy are given.", "The remaining notes are on the crystal's structure and ground state.", "In our tests on compounds of Rh, Ir, Pd, Pt or Au with oxygen or a halogen, the gap in r²SCAN was typically 30 to 50% narrower than HSE06's, which may itself be too wide."], "values": {"infrared_active_lines": 4, "strongest_line_cm-1": 559, "its_intensity_km_per_mol": 987, "total_intensity_km_per_mol": 1016, "highest_polar_longitudinal_frequency_cm-1": 616, "lines": [{"frequency_cm-1": 85, "symmetry": "T1g", "relative_intensity": null, "raman_active": false, "kinetic_energy": "F 100%"}, {"frequency_cm-1": 152, "symmetry": "T2u", "relative_intensity": null, "raman_active": false, "kinetic_energy": "Rh 68%, F 32%"}, {"frequency_cm-1": 159, "symmetry": "Eu", "relative_intensity": null, "raman_active": false, "kinetic_energy": "Rh 61%, F 39%"}, {"frequency_cm-1": 164, "symmetry": "T2g", "relative_intensity": null, "raman_active": true, "kinetic_energy": "F 100%"}, {"frequency_cm-1": 195, "symmetry": "T1u", "relative_intensity": 0, "raman_active": false, "kinetic_energy": "F 58%, Rh 42%"}, {"frequency_cm-1": 239, "symmetry": "T2u", "relative_intensity": null, "raman_active": false, "kinetic_energy": "F 85%"}, {"frequency_cm-1": 241, "symmetry": "T1u", "relative_intensity": 3, "raman_active": false, "kinetic_energy": "F 58%, Rh 42%"}, {"frequency_cm-1": 305, "symmetry": "Eg", "relative_intensity": null, "raman_active": true, "kinetic_energy": "F 100%"}, {"frequency_cm-1": 312, "symmetry": "A2u", "relative_intensity": null, "raman_active": false, "kinetic_energy": "Rh 99%"}, {"frequency_cm-1": 328, "symmetry": "T2g", "relative_intensity": null, "raman_active": true, "kinetic_energy": "F 100%"}, {"frequency_cm-1": 359, "symmetry": "A1g", "relative_intensity": null, "raman_active": true, "kinetic_energy": "F 100%"}, {"frequency_cm-1": 388, "symmetry": "A2u", "relative_intensity": null, "raman_active": false, "kinetic_energy": "F 99%"}, {"frequency_cm-1": 472, "symmetry": "T1u", "relative_intensity": 0, "raman_active": false, "kinetic_energy": "F 70%, Rh 30%"}, {"frequency_cm-1": 510, "symmetry": "Eu", "relative_intensity": null, "raman_active": false, "kinetic_energy": "F 61%, Rh 39%"}, {"frequency_cm-1": 558, "symmetry": "T2u", "relative_intensity": null, "raman_active": false, "kinetic_energy": "F 83%, Rh 17%", "motion": "stretches Rh–F"}, {"frequency_cm-1": 559, "symmetry": "T1u", "relative_intensity": 100, "raman_active": false, "kinetic_energy": "F 78%, Rh 22%", "motion": "stretches Rh–F"}, {"frequency_cm-1": 582, "symmetry": "T1g", "relative_intensity": null, "raman_active": false, "kinetic_energy": "F 100%", "motion": "stretches Rh–F"}, {"frequency_cm-1": 590, "symmetry": "T2g", "relative_intensity": null, "raman_active": true, "kinetic_energy": "F 100%", "motion": "stretches Rh–F"}]}, "structure": {"origin_choice": 2, "cell": {"a": 10.27}, "sites": [["Rh", "16c", 0, 0, 0], ["F", "48f", 0.3261, 0.125, 0.125]], "relaxed_in": "r²SCAN", "starting_structure": "a calculated one from the Open Quantum Materials Database"}, "ground_state": {"method": "r²SCAN", "program": "dft", "energy_above_hull_meV_per_atom": 31, "magnetic_order": "none"}, "notes_on_the_results": {"notes": ["The Born charges, as means over directions and each element's atoms, are 2.66 for Rh and −0.89 for F. A line's dipole needn't follow from the mean Born charges, since their principal values run from −2.28 to −0.16 for F. A flat surface's strongest phonon polariton, at which the permittivity is −1, lies at 604 cm⁻¹.", "The remaining notes are on the crystal's structure and ground state.", "The crystal lies 31 meV per atom above another structure of this formula, a measured one (COD 2310599) in space group R-3c."]}, "run_times": {"this_property": ["r²SCAN DFPT Γ-point phonons, permittivity and Born charges with their ground state (16 atoms, 5×5×5 k-mesh, further k-points of its own for the field's response): 77 s on 16 vCPUs (Intel Xeon)."]}}